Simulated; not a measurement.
{"formula": "Y4Pd15Sn", "space_group": "P4/mmm", "property": "relaxed structure and formation energy", "method": {"name": "r²SCAN", "program": "dft", "known_error": "On alloys and other crystals with few anions or none in our tests, it missed measured formation enthalpies by 0.05 eV per atom and volumes by 1.5% on average. Its competing phases and elements may have used any of our builds. Put on one zero, their energies agreed within 0.13 meV per atom in nine of ten, but about one magnetic run in fifty ended in another state."}, "notes": ["A learned potential took the relaxation's first steps, and DFT finished it. No distortion of lower symmetry was looked for, except any that an order of spins or orbitals brings, so the crystal may be unstable against one.", "The values with spin–orbit coupling rest on a further run, with no atom moved. All the others leave it out.", "The hull is built from a list of measured and predicted phases of these elements, in the same method. Most of those were relaxed by a learned potential and then loosely by DFT, which in a few left the potential's cell as it was.", "In our tests the cohesive energies of 22 transition metals missed by 0.4 eV per atom on average, and a compound carries its elements' errors in proportion.", "The states at the Fermi level are averaged over about 0.1 eV.", "A label such as Y1 counts that element's sites, in the structure's order.", "The formation energy is relative to hcp Y (ferromagnetic in r²SCAN, unlike the real metal; the moments lower that metal by about 40 meV per Y atom), fcc Pd (ferromagnetic in r²SCAN, unlike the real metal; the moments lower that metal by about 10 meV per Pd atom) and grey Sn.", "Our list of phases has no other structure of this formula, so none was compared.", "r²SCAN puts grey tin, the reference for Sn, about 0.1 eV per atom too far below white tin, the metal (against the real difference in Mehl et al., arXiv:2010.07168). So a metal's formation energy can be about 0.1 eV too high for each Sn atom, as our fit to measured intermetallics also finds, with a wide scatter. That changes its energy above the hull only where elemental Sn is a competing phase."], "structure": {"cell": {"a": 4.085, "c": 20.308}, "sites": [["Y", "2g", 0, 0, 0.1974], ["Y", "2g", 0, 0, 0.3992], ["Pd", "1c", 0.5, 0.5, 0], ["Pd", "2e", 0, 0.5, 0.5], ["Pd", "2h", 0.5, 0.5, 0.1958], ["Pd", "2h", 0.5, 0.5, 0.3985], ["Pd", "4i", 0, 0.5, 0.0945], ["Pd", "4i", 0, 0.5, 0.2977], ["Sn", "1a", 0, 0, 0]], "relaxed_in": "r²SCAN", "before_relaxation": {"source": "a calculated one from the Alexandria database", "space_group": "P4/mmm", "cell": {"a": 4.122, "c": 20.506}, "sites": [["Y", "2g", 0, 0, 0.198], ["Y", "2g", 0, 0, 0.3992], ["Pd", "1c", 0.5, 0.5, 0], ["Pd", "2e", 0, 0.5, 0.5], ["Pd", "2h", 0.5, 0.5, 0.1957], ["Pd", "2h", 0.5, 0.5, 0.3983], ["Pd", "4i", 0, 0.5, 0.0946], ["Pd", "4i", 0, 0.5, 0.2978], ["Sn", "1a", 0, 0, 0]]}}, "values": {"formation_energy_eV_per_atom": -0.804, "energy_above_hull_meV_per_atom": 2, "cohesive_energy_eV_per_atom": 4.87, "band_gap_eV": 0.0, "states_at_fermi_level_per_eV_per_atom": 0.26, "unenhanced_sommerfeld_coefficient_mJ_per_K2_per_mol_of_atoms": 0.62, "density_g_per_cm3": 10.15, "volume_Å3_per_atom": 16.94, "magnetic_order": "none", "formation_energy_with_spin_orbit_eV_per_atom": -0.799, "band_gap_with_spin_orbit_eV": 0.0, "states_at_fermi_level_with_spin_orbit_per_eV_per_atom": 0.27, "dimensions_of_bonding": 3, "is_polar": false, "nearest_neighbours_Å": {"Pd–Pd": 2.8, "Pd–Sn": 2.8, "Y–Pd": 2.88}, "neighbours": {"Y1 and Y2": "12 Pd at 2.88 to 2.92 Å [cuboctahedron]", "Pd1": "8 Pd at 2.80 Å and 4 Sn at 2.89 Å [cuboctahedron]", "Pd2, Pd3, Pd4 and Pd6": "8 Pd at 2.89 to 2.91 Å and 4 Y at 2.88 to 2.90 Å [cuboctahedron]", "Pd5": "8 Pd (2 at 2.80, 4 at 2.89 and 2 at 2.90 Å), 2 Sn at 2.80 Å and 2 Y at 2.92 Å [cuboctahedron]", "Sn": "12 Pd (8 at 2.80 and 4 at 2.89 Å) [cuboctahedron]"}, "lowest_mixture_of_other_formulas": [{"formula": "YPd3", "space_group": "Pm-3m", "share_of_atoms": 0.8, "formation_energy_eV_per_atom": -0.883, "structure_is_from": "the Materials Project"}, {"formula": "Pd3Sn", "space_group": "Pm-3m", "share_of_atoms": 0.2, "formation_energy_eV_per_atom": -0.5, "structure_is_from": "the Materials Project"}], "energy_above_that_mixture_meV_per_atom": 2}, "notes_on_the_results": {"notes": ["The relaxed crystal is itself among the listed phases, one from Alexandria.", "No lower state came from starting with parallel spins."]}, "run_times": {"relaxation_and_ground_state": ["The learned potential PET-MAD, first guess at the structure, which DFT may not use (20 atoms): 14 s on 4 vCPUs (AMD EPYC).", "r²SCAN single point, 4 runs (20 atoms): from 22 s (32 k-points, spin-polarised) to 44 s (98 k-points, spin-polarised, light settings) on 4 vCPUs, summing to 2.0 min.", "r²SCAN single point (20 atoms, 676 k-points): 47 s on 16 vCPUs (Intel Xeon).", "r²SCAN relaxation, 2 runs (20 atoms, 4 steps): 13 s (128 k-points) and 49 s (676 k-points) on 16 vCPUs.", "r²SCAN single point with band energies (20 atoms, 128 k-points, bands at 96 k-points): 23 s on 16 vCPUs (AMD EPYC).", "r²SCAN single point with density of states (20 atoms, 50 k-points, 400-point k-mesh for the density of states): 15 s on 16 vCPUs (Intel Xeon).", "r²SCAN+SOC single point with density of states (20 atoms, 50 k-points, 400-point k-mesh for the density of states): 58 s on 16 vCPUs (Intel Xeon).", "Together these used 64 vCPU-minutes."]}}